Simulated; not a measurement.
{"property": "adsorption energy", "adsorbate": "WCl5", "adsorbate_name": "tungsten pentachloride", "adsorbate_formula": "Cl5W", "surface": "TiN(111), with a full layer of NH in the places of the next N", "series": ["Adsorption of compounds of W on TiN(111), with a full layer of NH in the places of the next N, changing the ligands", "Adsorption of the compounds MCl5 on TiN(111), with a full layer of NH in the places of the next N, changing the central atom M", "Adsorption of WCl5 on NHx-ended nitrides, changing the nitride", "Adsorption of WCl5 on TiN(111), changing how the surface is ended"], "definition": "The energy of the slab with one adsorbate, less those of the relaxed clean slab and the free adsorbate, so that a negative one means binding. It has no zero-point, thermal or spin–orbit term.", "method": "Plane-wave PAW DFT, with a dipole correction and Gaussian smearing of 0.2 eV, extrapolated to none. r²SCAN+rVV10 relaxed the slabs at a cutoff of 570 eV with a shifted 2×2 mesh, and their energies are single points with a shifted 3×3 mesh. rev-vdW-DF2 and vdW-DF2 each relaxed the lowest structure and its references again, with no search of its own (so a looser form may be lower in it) and with the slab scaled to its own lattice, at 510 eV (570 for vdW-DF2). The free adsorbate is in a box, at Γ with 0.01 eV of smearing. The DFT code's cutoffs are the middle of a smooth edge, and its single points have its search for lower electronic states. Its runs with the adsorbate are spin-polarised, with a free moment.", "slab": "The slab was cut from the bulk crystal, with 7 atomic layers, of which 4 are Ti. The lowest 3 are held at the bulk's places. A held layer of O covers its back. Its cell has 48 Ti, 48 N, 12 H and 12 O, and one adsorbate on one side, which is 1.08 per nm².", "search": "The learned potential PET-MAD with D3 and another learned potential proposed poses from 208 starts and 48 further moves. DFT took a few steps in 10 trials, and went on to relax 4. The search was for the whole molecule, and didn't look for its reactions, whose products may lie much lower. Starts were put in contact, so a barrier may lie between the gas and a structure here.", "known_errors": "This sort of face wasn't checked against measurements. On others r²SCAN+rVV10 mostly bound small adsorbates too strongly, with mean errors of 23% for atoms, radicals and CO on bare metals, 31% for other molecules there and 41% on bare conducting compounds. Against the RPA on its own structures, on Cu, Ru, Mo and TiN, r²SCAN+rVV10 bound molecules more strongly by 0.42 eV on average (44%, in 38 cases), and atoms and radicals by 0.45 eV (12%, in 17). rev-vdW-DF2 did so by 21% and 13%. In 70 random cases, two searches that were at least as thorough as this one differed by over 0.05 eV in five (by up to 1.2 eV, or about 50%), and in a sixth only one of them found a minimum with the molecule whole. So a lower structure is missed in a few per cent or more. In 25 cases, 1.3 to 2 times the area moved the energy by 0.02 eV on average (1%), and 0.19 at most. On ten metallic faces two more held layers moved CO's and O's energies by 0.06 eV on average (2%), and by 0.13 at most.", "notes": ["The full, ordered layer is an idealised ending."], "adsorption_energy_eV": {"r²SCAN+rVV10": -1.8, "rev-vdW-DF2": -1.41, "vdW-DF2": -1.49}, "agreement": "The 3 functionals agree on the sign. They span 0.39 eV, or 22% of r²SCAN+rVV10's value.", "log10_of_the_desorption_rate_per_s": {"about": "Only an estimate, which takes the binding energy for the barrier. Its prefactor of 1e16 per second is assumed, and could be off by two or three powers of ten. Each 0.1 eV of error in the energy is about another, and r²SCAN+rVV10 mostly binds too strongly, so the true rate is probably higher, and may lie outside the range. A reaction may come first.", "150 °C": {"r²SCAN+rVV10": -5, "range_over_the_functionals": [-5, -1]}, "300 °C": {"r²SCAN+rVV10": 0, "range_over_the_functionals": [0, 4]}}, "in_r²SCAN+rVV10": {"geometry": {"about": "A bond here is a distance within 0.4 Å of the sum of two covalent radii, or 0.3 Å with H.", "binding": "No atom of it is within bonding distance of the surface. It accepts 3 hydrogen bonds.", "hydrogen_bonds_ang": [{"surface N–H···Cl": 2.45}, {"surface N–H···Cl": 2.46}, {"surface N–H···Cl": 2.6}], "height_of_its_lowest_Cl_over_the_outermost_N_ang": 2.92, "its_most_changed_bonds_free_and_adsorbed_ang": {"W–Cl": [[2.31, 2.388], [2.309, 2.387], [2.234, 2.305], [2.237, 2.305]]}, "largest_move_in_the_slab_but_for_H_ang": {"Ti": 0.03}, "shortest_distance_to_its_periodic_images_ang": 5.69}, "parts_of_the_energy_eV": {"straining_the_slab": 0.09, "straining_the_adsorbate": 0.3, "between_its_periodic_images_without_the_slab": 0.0, "joining_the_two_in_those_shapes": -2.19}, "rVV10's_term_within_the_whole_eV": -0.49, "bader_charges_e": {"net_on_the_adsorbate's_atoms": -0.76, "at_its_closest_bonds_before_and_after": {"surface H (which had bonds to 1 N)": [0.35, 0.42], "adsorbate Cl (which had bonds to 1 W)": [-0.42, -0.56]}}, "dipole_of_the_free_adsorbate_debye": 0.58, "work_function_clean_and_covered_eV": [2.49, 5.15], "moments_muB": {"free_adsorbate": 1.0, "clean_slab": 0.0, "slab_with_the_adsorbate": 1.88, "of_which_on_the_adsorbate_by_hirshfeld": 1.87}, "vibrations": {"about": "Harmonic and unscaled. The slab is fixed. Modes against the surface are rough, and those under 100 cm⁻¹ aren't listed.", "free_per_cm": [420, 410, 390, 362, 335, 188, 169, 166, 143, 108], "adsorbed_per_cm": [425, 353, 347, 288, 285, 174, 151, 148, 139, 125], "change_of_zero_point_energy_on_adsorption_eV": 0.0}, "other_relaxed_structures": [{"binding": "Its W is bonded to 1 Ti of the surface; 2 of its Cl are each bonded to 1 Ti of the surface. It accepts 2 hydrogen bonds. Within the slab 3 Ti–N bonds opened.", "closest_bonds": ["adsorbate W (which had bonds to 5 Cl) to surface Ti (which had 6 N among its neighbours), 2.79 Å", "adsorbate Cl (which had bonds to 1 W) to surface Ti (which had 6 N among its neighbours), 2.59 Å"], "moment_muB": 1.1, "energy_from_the_same_zero_eV": -1.16}], "structure": {"about": "In Å, from the slab's nearest atom, with z along the outward normal.", "cell_ang": [[10.347, 0.0, 0.0], [-5.174, 8.961, 0.0], [0.0, 0.0, 31.0]], "adsorbate": ["W -2.50 -0.05 2.65", "Cl -3.90 -1.94 2.27", "Cl -2.49 -0.06 4.86", "Cl -1.09 1.84 2.27", "Cl -0.75 -1.36 1.90", "Cl -4.25 1.25 1.92"], "nearest_atoms_of_the_slab": ["H 0.00 0.00 0.00", "H -5.10 -0.02 -0.01", "H -0.03 -2.97 -0.01", "H -2.53 1.59 -0.01", "H -2.63 -1.63 -0.01", "H -5.10 2.94 0.00", "H -0.04 2.91 0.00", "H -5.09 -2.93 0.01", "N 0.03 0.00 -1.02", "N -5.15 -0.01 -1.03", "N -2.55 1.49 -1.02", "N 0.03 -2.99 -1.02", "N -2.56 -1.50 -1.02", "N -5.14 2.98 -1.01", "H -2.57 -4.45 0.01", "N 0.03 2.98 -1.01", "N -5.14 -2.99 -1.01", "H -2.53 4.42 0.01", "H 2.61 -1.50 0.01"]}}, "as_the_other_functionals_relaxed_it": {"rev-vdW-DF2": {"lattice_longer_by_percent": 0.1, "binding": "No atom of it is within bonding distance of the surface. It accepts 2 hydrogen bonds.", "distance_from_its_W_to_H_ang": 3.19}, "vdW-DF2": {"lattice_longer_by_percent": 2.5, "distance_from_its_Cl_to_H_ang": 2.62}}, "orbital_levels_from_the_vacuum_eV": {"about": "An empty level within 1.2 eV of the vacuum is left out.", "r²SCAN+rVV10": {"free_adsorbate": {"highest_filled": -5.87, "lowest_empty": -5.34}}}, "runs_below": "They are those on the slab with its adsorbate, and any that ran out of memory. The references' had like inputs, and are left out with their warnings. The first steps were stopped after six on purpose, which the DFT code can call a failure.", "run_times": ["relaxations with a learned potential, and not DFT (126 atoms): 30 s on one shared H100.", "search for poses with the learned potential PET-MAD-S 1.6.0 and D3 (126 atoms): 1,485 s on 16 vCPUs (AMD EPYC).", "r²SCAN+rVV10 first steps from several poses in the DFT code, 3 runs (126 atoms): 1,326 to 3,087 s each on 8 vCPUs (AMD EPYC).", "r²SCAN+rVV10 relaxation, 4 runs (126 atoms): 322 to 1,431 s each on 8 vCPUs (AMD EPYC).", "run in the DFT code that needed more memory, 3 runs: 139 to 841 s each on 8 vCPUs (AMD EPYC).", "r²SCAN+rVV10 forces at displaced structures, for vibrations, in the DFT code (126 atoms): 5,280 s on 16 vCPUs (AMD EPYC).", "run in the DFT code that needed more memory: 968 s on 16 vCPUs (AMD EPYC).", "r²SCAN+rVV10 single point (126 atoms): 708 s on 32 vCPUs (Intel Xeon).", "r²SCAN+rVV10 single point (126 atoms): 635 s on 16 vCPUs (AMD EPYC).", "rev-vdW-DF2 relaxation (126 atoms): 330 s on 8 vCPUs (AMD EPYC).", "rev-vdW-DF2 single point (126 atoms): 278 s on 16 vCPUs (AMD EPYC).", "vdW-DF2 relaxation (126 atoms): 623 s on 16 vCPUs (Intel Xeon).", "vdW-DF2 single point (126 atoms): 635 s on 16 vCPUs (AMD EPYC)."]}